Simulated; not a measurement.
{"formula": "Ca3Ag2Si4O14", "space_group": "C2/c", "property": "electric field gradients and quadrupole couplings", "method": {"name": "r²SCAN", "program": "dft", "known_error": "In our tests on 74 crystals, 83 quadrupole couplings of various elements lay typically 10% from the measured ones, and within 25% four times in five, though small ones can be far off."}, "notes": ["The gradients are for atoms at rest. Vzz is the tensor's principal value of largest size. A coupling is the size of eQVzz/h, for the isotope's tabulated quadrupole moment Q (Stone, IAEA, INDC(NDS)-0833, 2021). A site's number counts its element's sites in the structure's order.", "The remaining notes are on the crystal's structure and ground state.", "In our tests on oxides and fluorides of Cu or Ag that is beyond divalent, the gap in r²SCAN was typically 45 to 65% narrower than HSE06's, which may itself be too wide."], "caution": "Some of these results are doubtful; see the notes after them.", "values": {"sites": {"Ag1": {"Vzz_1e21_V_per_m2": -21.0, "asymmetry": 0.41}, "Ag2": {"Vzz_1e21_V_per_m2": -13.7, "asymmetry": 0.42}, "Ca1": {"Vzz_1e21_V_per_m2": -4.28, "asymmetry": 0.43, "isotope": "43Ca", "quadrupole_coupling_size_MHz": 4.22, "highest_NQR_line_MHz": 0.888}, "Ca2": {"Vzz_1e21_V_per_m2": -2.59, "asymmetry": 0.76, "isotope": "43Ca", "quadrupole_coupling_size_MHz": 2.55, "highest_NQR_line_MHz": 0.513}, "Si1": {"Vzz_1e21_V_per_m2": -3.86, "asymmetry": 0.69}, "Si2": {"Vzz_1e21_V_per_m2": -2.89, "asymmetry": 0.57}, "O1": {"Vzz_1e21_V_per_m2": -8.24, "asymmetry": 1.0, "isotope": "17O", "quadrupole_coupling_size_MHz": 5.1, "highest_NQR_line_MHz": 1.35}, "O2": {"Vzz_1e21_V_per_m2": -17.2, "asymmetry": 0.44, "Vzz_axis": "at 90° to its shortest bond (to Ag)", "isotope": "17O", "quadrupole_coupling_size_MHz": 10.7, "highest_NQR_line_MHz": 3.09}, "O3": {"Vzz_1e21_V_per_m2": 4.77, "asymmetry": 0.47, "Vzz_axis": "towards a neighbouring Si", "isotope": "17O", "quadrupole_coupling_size_MHz": 2.95, "highest_NQR_line_MHz": 0.851}, "O4": {"Vzz_1e21_V_per_m2": 8.31, "asymmetry": 0.69, "Vzz_axis": "at 36° to its shortest bond (to Si)", "isotope": "17O", "quadrupole_coupling_size_MHz": 5.14, "highest_NQR_line_MHz": 1.43}, "O5": {"Vzz_1e21_V_per_m2": 6.76, "asymmetry": 0.76, "Vzz_axis": "at 31° to its shortest bond (to Si)", "isotope": "17O", "quadrupole_coupling_size_MHz": 4.18, "highest_NQR_line_MHz": 1.15}, "O6": {"Vzz_1e21_V_per_m2": 3.74, "asymmetry": 0.46, "Vzz_axis": "towards a neighbouring Si", "isotope": "17O", "quadrupole_coupling_size_MHz": 2.32, "highest_NQR_line_MHz": 0.669}, "O7": {"Vzz_1e21_V_per_m2": 6.52, "asymmetry": 0.72, "Vzz_axis": "at 32° to its shortest bond (to Si)", "isotope": "17O", "quadrupole_coupling_size_MHz": 4.04, "highest_NQR_line_MHz": 1.12}}}, "structure": {"cell": {"a": 16.921, "b": 7.84, "c": 10.272, "beta": 122.14}, "sites": [["Ag", "4a", 0, 0, 0], ["Ag", "4e", 0, 0.2342, 0.25], ["Ca", "4e", 0, 0.664, 0.25], ["Ca", "8f", 0.1987, 0.0446, 0.9694], ["Si", "8f", 0.1281, 0.3685, 0.1379], ["Si", "8f", 0.183, 0.2683, 0.6662], ["O", "8f", 0.0497, 0.4264, 0.1742], ["O", "8f", 0.0677, 0.047, 0.2215], ["O", "8f", 0.0982, 0.2407, 0.9983], ["O", "8f", 0.112, 0.1372, 0.5337], ["O", "8f", 0.1716, 0.4625, 0.5968], ["O", "8f", 0.1827, 0.2775, 0.8211], ["O", "8f", 0.2166, 0.2998, 0.306]], "relaxed_in": "r²SCAN", "starting_structure": "a calculated one from the Materials Project"}, "ground_state": {"method": "r²SCAN", "program": "dft", "energy_above_hull_meV_per_atom": 63, "magnetic_order": "none"}, "notes_on_the_results": {"notes": ["By Löwdin's projections, O1's p orbital along the axis of Vzz holds 1.84 electrons, and the two across it 1.64 each on average; O2's p orbital along the axis of Vzz holds 1.91 electrons, and the two across it 1.49 each on average; O4's p orbital along the axis of Vzz holds 1.59 electrons, and the two across it 1.78 each on average. These counts move charge from anions to cations, so they compare only between sites with like neighbours, and to about 0.03 electron. In our tests such counts followed large changes of a gradient, but not always those of about 10%.", "Where the asymmetry is near 1, Vzz's sign and axis say little."]}, "run_times": {"this_property": ["r²SCAN single point with electric field gradients (46 atoms, 72 k-points): 27 s on 16 vCPUs (Intel Xeon).", "r²SCAN single point (46 atoms, 72 k-points): 38 s on 16 vCPUs (Intel Xeon).", "Together these used 17 vCPU-minutes."]}}